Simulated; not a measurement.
{"material": "amorphous SiO₂/largely crystalline HfO₂ with an oxide layer of 75% Ti and 25% Be", "family": "dipole layers between amorphous silica and largely crystalline hafnia", "design": {"dopant": "Ti", "codopant": "Be", "share": 25}, "added_cations_1e14_per_cm2": {"Be": 1.81, "Ti": 5.44}, "method": "Learned potentials made this structure. NEP89 quenched the two films, and PET-MAD relaxed them, and then, with every mass set to 25 u, melted the middle of the stack at 5000 K, held it at 3200 K for 4.5 ps, cooled it to 1400 K in 9 ps and then to 100 K, and relaxed it. r²SCAN at 500 eV (PAW, Γ point, dipole correction) then relaxed it for up to 12 steps, towards 0.12 eV/Å. Atoms tagged 0 stayed where the potentials put them, and those tagged 2 moved as one body. The undoped stacks' and crystalline oxides' values were calculated beforehand in the DFT code, with the same PAW files. A threshold shift is the vacuum step of a blank, which is the same stack with a layer of HfO₂, less this stack's.", "check_against_measurements": "This method missed its check: for six elements, differences between mean shifts were 0.32 V off, where 0.25 was allowed and predicting no change gives 0.44. That supports a large change's direction, and not its size. The other quantities are unchecked. No measured shift was compared for Be. Measured with Ti alone, in other stacks: about +0.25 V for 1 nm of its oxide (Maeng et al., Applied Physics Letters 96, 082905, 2010).", "limits": "There is no silicon channel, gate metal or fixed charge, and the layer was put at the interface by hand. The potentials have no explicit long-range electrostatics. PET-MAD's energies favour large dipoles more than r²SCAN's do, so it probably exaggerates differences between layers. The slab's free faces can set its gap. The melt's height is fixed by an assumed volume for each oxide, which the added thickness mostly repeats.", "note": "This is one small glass. Its step scatters from glass to glass by 0.6 to 1.2 V, depending on the layer, so only the mean of many is a prediction. A state's shares are as the DFT code divides it among the atoms, and another division would give other shares.", "zero_of_the_shifts": "The blank only adds HfO₂ to HfO₂, which should shift nothing, yet its vacuum step lies 0.26 ± 0.05 V from that of the stack with no layer, for an unknown cause. So the zero of these shifts is unsure by about that much, and those from the blank were mostly more negative than the measured ones. This layer's mean shift is negative from the blank and positive from the stack with no layer, so the calculation doesn't show which way it moves a threshold.", "threshold_shift_of_all_cells_V": {"mean": -0.066, "standard_error": 0.066, "cells": 126, "mean_from_the_stack_with_no_layer": 0.199}, "r2SCAN": {"vacuum_step_hafnia_less_silica_eV": -1.31, "slab_gap_eV": 1.869, "highest_filled_state_shares": {"Si": 0.07, "O": 0.93, "Hf": 0.0, "Ti": 0.0, "Be": 0.0}, "lowest_empty_state_shares": {"Si": 0.0, "O": 0.21, "Hf": 0.03, "Ti": 0.75, "Be": 0.0}, "threshold_shift_V": -0.306, "largest_force_left_eV_per_angstrom": 0.119, "dopants": {"Be": {"effective_coordination_number": 3.44, "oxygen_bond_angstrom": 1.581, "share_of_its_oxygens_on_Si": 0.14, "share_of_its_oxygens_on_Hf": 0.86}, "Ti": {"effective_coordination_number": 4.42, "oxygen_bond_angstrom": 1.879, "share_of_its_oxygens_on_Si": 0.23, "share_of_its_oxygens_on_Hf": 0.73}}, "Si_O_Si_bridges": 41, "oxygens_on_one_Si": 13, "O_O_bonds": 0}, "structure_from_the_learned_potentials": {"cell_angstrom": [10.5, 10.5, 28.0], "elements": "Si O Si O O O O O O Si O O O O Si Si O Si O Si O O O O Si O Si Si O O Si O O Si Si Si O O O Si O Si O O O Si Si Si Si O O O O O O O O O O O Si Si O O Si O O Si O O O O Hf O O O O O O O O O O O Hf Hf Hf O Hf O O O O O Hf Hf O O Hf O Hf O O O Hf O O O O Hf Hf O O Hf O O O O Hf Hf O O Hf Hf O O Hf O O Hf O O O Hf Hf O O O Hf O Hf O Hf O O O O O Ti Ti O O Ti Be O O Ti Be Ti O O O Ti O O O", "tags": "1110101011001010111000011000011000001001101011011110011011100010000111001111212221121112122211122121222212112221222121112112111221111221122122221111111111111111111111", "positions_angstrom": [[6.488, 9.463, 10.752], [9.807, 3.666, 10.494], [2.36, 0.847, 9.712], [9.895, 1.526, 5.964], [7.294, 2.324, 10.739], [2.95, 8.216, 5.242], [2.19, 7.925, 14.783], [3.954, 6.67, 8.667], [7.995, 4.01, 12.523], [7.423, 1.46, 17.954], [7.539, 0.433, 5.196], [5.524, 9.154, 5.167], [2.607, 8.444, 9.712], [8.316, 4.594, 7.608], [6.857, 8.562, 13.612], [4.426, 3.384, 8.49], [0.99, 2.158, 12.529], [7.1, 5.052, 8.573], [1.912, 2.409, 10.039], [0.412, 2.685, 6.507], [1.203, 8.597, 7.153], [1.874, 0.763, 8.132], [1.94, 2.366, 6.091], [6.578, 6.593, 8.644], [5.278, 6.708, 9.657], [10.326, 4.081, 5.942], [7.068, 9.426, 5.637], [8.041, 10.284, 8.237], [0.317, 2.795, 8.136], [5.31, 8.524, 9.869], [0.486, 0.835, 11.738], [9.375, 7.399, 7.188], [2.1, 6.208, 6.736], [9.219, 7.242, 5.57], [4.06, 9.236, 5.897], [2.875, 1.327, 6.942], [10.094, 10.474, 12.782], [3.12, 4.274, 8.162], [8.546, 5.795, 5.245], [8.229, 3.657, 10.961], [7.092, 8.598, 11.956], [1.636, 7.568, 5.964], [5.123, 5.994, 10.998], [5.764, 4.244, 8.137], [7.597, 4.803, 10.065], [5.726, 1.982, 11.053], [8.265, 1.59, 6.073], [3.916, 9.073, 9.02], [1.374, 7.481, 10.17], [4.758, 2.715, 9.963], [7.645, 9.914, 9.737], [0.289, 7.352, 5.037], [3.415, 0.221, 5.898], [1.233, 7.347, 11.772], [3.817, 0.128, 9.49], [9.588, 9.929, 7.901], [7.73, 8.14, 19.101], [5.703, 0.303, 11.17], [5.591, 9.547, 13.746], [7.849, 1.303, 7.651], [10.303, 8.498, 7.951], [2.657, 5.803, 8.211], [1.568, 6.053, 9.39], [7.112, 9.356, 7.269], [8.732, 4.411, 6.064], [4.313, 8.902, 7.448], [8.168, 8.371, 5.036], [0.277, 2.609, 9.722], [1.751, 0.061, 11.019], [0.035, 8.121, 9.507], [4.19, 2.051, 7.587], [7.878, 3.098, 5.571], [1.316, 3.015, 14.258], [4.948, 0.806, 15.605], [0.538, 8.148, 18.747], [6.543, 7.119, 14.236], [0.744, 4.27, 22.963], [5.982, 3.523, 14.842], [4.246, 4.27, 22.963], [0.745, 9.519, 22.964], [9.497, 1.861, 20.954], [3.242, 2.711, 14.682], [0.667, 3.077, 18.663], [7.746, 9.518, 22.963], [4.552, 0.69, 13.678], [4.592, 2.784, 16.15], [5.732, 7.432, 18.832], [4.247, 9.519, 22.963], [2.215, 8.945, 19.138], [5.996, 9.836, 21.144], [5.994, 1.863, 20.954], [9.497, 9.836, 21.143], [0.523, 1.299, 15.113], [6.187, 9.207, 17.351], [9.913, 5.23, 15.404], [2.495, 8.368, 22.534], [4.242, 7.079, 22.901], [4.559, 5.818, 19.295], [9.497, 3.119, 22.536], [8.874, 7.98, 16.866], [4.246, 5.704, 21.433], [7.748, 4.269, 22.964], [7.748, 7.077, 22.904], [4.247, 1.829, 22.911], [9.438, 7.007, 18.708], [2.496, 4.588, 21.145], [4.289, 8.682, 19.084], [9.804, 5.299, 17.421], [9.497, 4.583, 21.141], [5.996, 3.118, 22.537], [9.497, 8.368, 22.535], [8.173, 0.553, 16.775], [0.746, 7.077, 22.908], [4.248, 0.457, 21.438], [2.49, 7.114, 20.95], [3.165, 3.715, 18.123], [0.747, 1.828, 22.909], [7.929, 5.003, 15.338], [1.792, 10.197, 15.543], [5.948, 5.629, 15.449], [2.498, 1.866, 20.956], [2.847, 1.205, 16.977], [9.388, 3.965, 19.087], [2.496, 3.12, 22.538], [1.174, 0.225, 19.236], [8.218, 9.139, 14.403], [2.293, 1.868, 18.818], [5.997, 4.586, 21.146], [5.997, 7.112, 20.952], [4.578, 10.417, 17.551], [8.042, 5.526, 19.336], [7.689, 0.367, 19.153], [5.82, 1.676, 17.683], [7.747, 0.454, 21.436], [0.746, 5.706, 21.434], [8.05, 1.523, 14.153], [3.923, 0.645, 19.292], [7.746, 1.827, 22.906], [0.748, 0.456, 21.437], [0.513, 5.541, 19.374], [7.748, 5.703, 21.434], [9.499, 7.111, 20.952], [5.996, 8.369, 22.534], [2.497, 9.84, 21.146], [1.159, 5.2, 13.838], [1.151, 4.148, 16.154], [2.737, 10.484, 13.883], [3.949, 5.791, 14.979], [7.828, 3.342, 14.175], [1.504, 4.741, 17.81], [9.723, 3.497, 14.487], [5.351, 4.442, 17.103], [9.393, 0.305, 14.44], [4.411, 4.716, 18.272], [2.367, 6.314, 17.354], [2.885, 9.161, 17.06], [1.151, 6.956, 13.57], [9.358, 8.312, 15.325], [7.92, 9.409, 17.683], [5.153, 7.017, 16.834], [10.436, 9.467, 15.463], [10.02, 7.069, 14.51], [3.379, 7.06, 16.057], [5.144, 2.231, 12.526], [8.118, 2.877, 18.138], [10.142, 1.233, 10.375]]}, "structure_after_r2SCAN": {"cell_angstrom": [10.5, 10.5, 28.0], "elements": "Si O Si O O O O O O Si O O O O Si Si O Si O Si O O O O Si O Si Si O O Si O O Si Si Si O O O Si O Si O O O Si Si Si Si O O O O O O O O O O O Si Si O O Si O O Si O O O O Hf O O O O O O O O O O O Hf Hf Hf O Hf O O O O O Hf Hf O O Hf O Hf O O O Hf O O O O Hf Hf O O Hf O O O O Hf Hf O O Hf Hf O O Hf O O Hf O O O Hf Hf O O O Hf O Hf O Hf O O O O O Ti Ti O O Ti Be O O Ti Be Ti O O O Ti O O O", "tags": "1110101011001010111000011000011000001001101011011110011011100010000111001111212221121112122211122121222212112221222121112112111221111221122122221111111111111111111111", "positions_angstrom": [[6.476, 9.484, 10.731], [9.833, 3.686, 10.485], [2.367, 0.854, 9.702], [9.895, 1.526, 5.964], [7.325, 2.356, 10.717], [2.95, 8.216, 5.242], [2.208, 7.998, 14.729], [3.954, 6.67, 8.667], [8.041, 4.068, 12.495], [7.462, 1.548, 17.87], [7.539, 0.433, 5.196], [5.524, 9.154, 5.167], [2.598, 8.466, 9.687], [8.316, 4.594, 7.608], [6.89, 8.619, 13.578], [4.426, 3.384, 8.49], [0.995, 2.194, 12.497], [7.096, 5.066, 8.561], [1.928, 2.419, 10.021], [0.412, 2.685, 6.507], [1.203, 8.597, 7.153], [1.874, 0.763, 8.132], [1.94, 2.366, 6.091], [6.569, 6.604, 8.616], [5.282, 6.719, 9.65], [10.326, 4.081, 5.942], [7.068, 9.426, 5.637], [8.041, 10.284, 8.237], [0.317, 2.795, 8.136], [5.301, 8.541, 9.864], [0.503, 0.858, 11.726], [9.375, 7.399, 7.188], [2.1, 6.208, 6.736], [9.219, 7.242, 5.57], [4.06, 9.236, 5.897], [2.875, 1.327, 6.942], [10.118, 10.501, 12.772], [3.12, 4.274, 8.162], [8.546, 5.795, 5.245], [8.252, 3.693, 10.937], [7.099, 8.638, 11.932], [1.636, 7.568, 5.964], [5.154, 6.021, 10.996], [5.764, 4.244, 8.137], [7.616, 4.842, 10.049], [5.758, 2.019, 11.034], [8.265, 1.59, 6.073], [3.916, 9.089, 9.014], [1.374, 7.496, 10.143], [4.762, 2.722, 9.956], [7.644, 9.92, 9.731], [0.289, 7.352, 5.037], [3.415, 0.221, 5.898], [1.258, 7.39, 11.745], [3.827, 0.142, 9.48], [9.588, 9.929, 7.901], [7.781, 8.247, 19.028], [5.71, 0.339, 11.142], [5.616, 9.588, 13.736], [7.849, 1.303, 7.651], [10.303, 8.498, 7.951], [2.657, 5.803, 8.211], [1.568, 6.06, 9.385], [7.112, 9.356, 7.269], [8.732, 4.411, 6.064], [4.313, 8.902, 7.448], [8.168, 8.371, 5.036], [0.294, 2.622, 9.719], [1.769, 0.082, 11.018], [0.022, 8.12, 9.506], [4.19, 2.051, 7.587], [7.878, 3.098, 5.571], [1.342, 3.074, 14.211], [4.981, 0.88, 15.55], [0.606, 8.22, 18.687], [6.585, 7.167, 14.172], [0.783, 4.383, 22.879], [6.005, 3.572, 14.788], [4.284, 4.383, 22.879], [0.784, 9.632, 22.88], [9.536, 1.974, 20.87], [3.272, 2.772, 14.611], [0.707, 3.168, 18.595], [7.784, 9.631, 22.879], [4.592, 0.737, 13.635], [4.607, 2.862, 16.102], [5.785, 7.514, 18.744], [4.285, 9.632, 22.879], [2.273, 9.035, 19.074], [6.035, 9.949, 21.06], [6.032, 1.976, 20.87], [9.535, 9.948, 21.059], [0.549, 1.359, 15.07], [6.224, 9.276, 17.273], [9.93, 5.288, 15.346], [2.533, 8.481, 22.45], [4.281, 7.191, 22.817], [4.598, 5.91, 19.21], [9.535, 3.232, 22.452], [8.912, 8.042, 16.797], [4.285, 5.816, 21.349], [7.786, 4.382, 22.88], [7.787, 7.19, 22.82], [4.286, 1.942, 22.826], [9.488, 7.102, 18.626], [2.534, 4.701, 21.061], [4.339, 8.75, 19.012], [9.846, 5.37, 17.357], [9.535, 4.696, 21.057], [6.035, 3.231, 22.453], [9.535, 8.481, 22.451], [8.201, 0.636, 16.69], [0.784, 7.19, 22.824], [4.286, 0.57, 21.354], [2.528, 7.227, 20.866], [3.206, 3.797, 18.052], [0.785, 1.941, 22.825], [7.956, 5.061, 15.28], [1.818, 10.253, 15.492], [5.963, 5.68, 15.352], [2.536, 1.979, 20.871], [2.876, 1.277, 16.908], [9.423, 4.041, 19.022], [2.534, 3.233, 22.454], [1.211, 0.321, 19.161], [8.243, 9.195, 14.363], [2.324, 1.955, 18.735], [6.036, 4.699, 21.061], [6.035, 7.225, 20.868], [4.62, 10.491, 17.478], [8.091, 5.624, 19.255], [7.732, 0.46, 19.068], [5.858, 1.758, 17.615], [7.786, 0.566, 21.352], [0.784, 5.818, 21.35], [8.077, 1.576, 14.104], [3.958, 0.726, 19.21], [7.784, 1.94, 22.822], [0.786, 0.569, 21.353], [0.551, 5.631, 19.296], [7.787, 5.816, 21.35], [9.538, 7.224, 20.868], [6.034, 8.482, 22.45], [2.536, 9.953, 21.062], [1.171, 5.256, 13.802], [1.179, 4.213, 16.094], [2.77, 10.55, 13.849], [3.969, 5.868, 14.901], [7.858, 3.39, 14.144], [1.534, 4.823, 17.744], [9.753, 3.542, 14.459], [5.378, 4.527, 17.03], [9.422, 0.37, 14.424], [4.444, 4.803, 18.194], [2.417, 6.382, 17.275], [2.927, 9.235, 16.995], [1.175, 7.008, 13.533], [9.387, 8.376, 15.26], [7.96, 9.488, 17.591], [5.205, 7.084, 16.744], [10.461, 9.528, 15.428], [10.043, 7.13, 14.458], [3.42, 7.143, 15.983], [5.204, 2.288, 12.509], [8.184, 2.953, 18.036], [10.16, 1.24, 10.359]]}, "run_times": ["melt and quench of 2 cells with the learned potential PET-MAD, 64 runs (166 atoms): 2,324 to 5,666 s each on 4 vCPUs (AMD EPYC, Intel Xeon).", "r²SCAN relaxation, 128 runs (166 atoms): 115 to 806 s each on 16 vCPUs (AMD EPYC, Intel Xeon).", "HSE06 single point, 4 runs (166 atoms): 637 to 804 s each on 16 vCPUs (AMD EPYC, Intel Xeon)."]}